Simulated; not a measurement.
{"formula": "Li2C2O2N8·4H2O", "space_group": "P-1", "property": "refractive index and optical absorption", "method": {"name": "r²SCAN+rVV10 by independent particles, moved to HSE06's gap, without excitons, local fields, phonons or spin–orbit coupling", "program": "dft", "known_error": "In our tests on 54 crystals with direct gaps over 1.2 eV, it missed the refractive index measured below the gap by 3% on average, while Abbe numbers were about a quarter too high, and absorption near the edge was often only half the measured."}, "notes": ["Local fields would lower the index and the absorption most for light polarised perpendicular to its layers. In our tests on four layered semiconductors, that index less the one within the layers was 0.2 to 0.6 too high, so a large birefringence may be half the real one, and a small one many times too small or of the wrong sign.", "Coordinates of k are in the reciprocal axes of the conventional cell.", "The remaining notes are on the crystal's structure and ground state.", "The gap in r²SCAN+rVV10 is typically 20 to 30% too narrow, by our tests."], "structure": {"cell": {"a": 5.161, "b": 6.332, "c": 8.255, "alpha": 106.91, "beta": 99.26, "gamma": 112.18}, "sites": [["Li", "2i", 0.1594, 0.3595, 0.4065], ["C", "2i", 0.0713, 0.924, 0.0037], ["O", "2i", 0.1892, 0.7273, 0.4972], ["O", "2i", 0.2227, 0.0335, 0.3181], ["O", "2i", 0.4361, 0.4491, 0.6596], ["N", "2i", 0.1057, 0.7719, 0.8684], ["N", "2i", 0.2036, 0.9164, 0.1554], ["N", "2i", 0.261, 0.6769, 0.9403], ["N", "2i", 0.3237, 0.762, 0.1136], ["H", "2i", 0.1728, 0.8263, 0.4278], ["H", "2i", 0.377, 0.527, 0.7583], ["H", "2i", 0.3956, 0.8159, 0.571], ["H", "2i", 0.4996, 0.6557, 0.297]], "relaxed_in": "r²SCAN+rVV10", "starting_structure": "a calculated one from the Materials Cloud three-dimensional crystals database, as copied in the data set Massive Atomic Diversity"}, "values": {"refractive_index_at_long_wavelengths": 1.71, "electronic_permittivity": 2.92, "refractive_index_at_589_nm": 1.75, "refractive_index_at_589_nm_by_polarisation": {"at 52° from a": 1.47, "at 39° from b": 1.86, "at 26° from c": 1.89}, "birefringence_at_long_wavelengths": 0.375, "birefringence_at_589_nm": 0.421, "abbe_number": 25, "onset_of_direct_absorption_at_1_per_μm_eV": 4.68, "onset_above_band_gap_eV": 0.25, "onset_of_direct_absorption_at_10_per_μm_eV": 4.68, "direct_absorption_at_589_nm_per_μm": 0, "efficiency_of_an_ideal_solar_cell_0.5_μm_thick_by_direct_absorption_percent": 0.0}, "ground_state": {"method": "r²SCAN+rVV10", "program": "dft", "energy_above_hull_meV_per_atom": 313, "magnetic_order": "none"}, "notes_on_the_results": {"notes": ["Every transition is moved up by 0.96 eV, which makes the least direct gap 4.68 eV, as in HSE06. The band gap in HSE06 is 4.43 eV, and without phonons nothing is absorbed between the two.", "The transition across r²SCAN+rVV10's least direct gap, at a point near k = (−0.32, 0.02, 0.31), is allowed: its Kane energy 2|p|²/m is 1.28 eV, as a mean over polarisations.", "Some polarisation reaches 1 per μm at 4.68 eV, and at 5.48 eV all of them do, a spread of 0.81 eV. The first polarisation lies at 31° from c and the last at 55° from a, 82° apart.", "Up to 12 eV, the mean ε₂, smoothed by 0.1 eV, has 6 peaks, of which the lowest in energy and the most prominent are 4.7 at 4.8 eV, 2.5 at 5.7 eV, 3.7 at 6.2 eV and 1.6 at 8.5 eV.", "The onsets share the error of HSE06's gap. In our tests on crystals other than halides to which it gave 4 to 6 eV, HSE06 missed 14 measured band gaps by 0.4 eV on average, nearly always too narrow, and 28 edges of absorption by as much, either way."]}, "run_times": {"this_property": ["HSE06 single point with band energies (26 atoms, 24 k-points, bands at 5 k-points): 9 s on 16 vCPUs (AMD EPYC).", "r²SCAN+rVV10 single point with independent-particle optics (26 atoms, 90 k-points, 108 bands, k·p interpolation between the k-points): 21 s on 16 vCPUs (AMD EPYC).", "r²SCAN+rVV10 single point with independent-particle optics (26 atoms, 90 k-points, 1 k-point for the optics, 39 empty bands): 15 s on 16 vCPUs (AMD EPYC).", "Together these used 12 vCPU-minutes."]}}